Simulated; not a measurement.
{"formula": "FeIr2", "space_group": "P-3m1", "property": "Mössbauer parameters", "of": {"nucleus": "193Ir"}, "method": {"name": "r²SCAN", "program": "dft", "known_error": "These runs use the DFT code's usual PAW data, as the ground state did."}, "notes": ["The hyperfine field rests on the calculated magnetic order, leaves out its orbital and dipolar parts, which can be as large, and isn't given as a value. It has hardly been tested at this nucleus, and may be several times off.", "Spin–orbit coupling is left out, which can move the gradients at and beside Ir. In our tests it moved some heavy elements' by next to nothing, and Bi's in Bi₂Se₃ by over half.", "The gradients are those of the magnetic state, whose order, uneven filling of the orbitals or slight distortion can give a site a gradient or an asymmetry that the structure's symmetry forbids.", "The line was fitted to shifts from −2.26 to +0.26 mm/s, so one outside that range may be further off.", "The remaining notes are on the crystal's structure and ground state.", "r²SCAN puts the magnetic metals Cr, Fe and Co too low in energy beside many of their compounds, so one that has been made can seem unstable, most of all where that element is among its competing phases.", "r²SCAN can give a metal moments that are too large, or that the real one lacks, and can choose the wrong order."], "caution": "Some of these results are doubtful; see the notes after them.", "values": {"sites": {"Ir": {"isomer_shift_mm_per_s": 0.33, "quadrupole_splitting_mm_per_s": -0.1, "contact_hyperfine_field_T": null}}}, "structure": {"cell": {"a": 2.701, "c": 6.473}, "sites": [["Fe", "1a", 0, 0, 0], ["Ir", "2d", "1/3", "2/3", 0.322]], "relaxed_in": "r²SCAN", "starting_structure": "a calculated one from the Alexandria database"}, "ground_state": {"method": "r²SCAN", "program": "dft", "energy_above_hull_meV_per_atom": 95, "magnetic_order": "antiferromagnetic", "kind_of_order_is_decided_in_this_method": false}, "notes_on_the_results": {"notes": ["The parameters are for atoms at rest. Velocities are for the γ ray of 73 keV. The splitting has the sign of eQVzz, for the ground level's tabulated quadrupole moment Q of +751 mb (Stone, IAEA, INDC(NDS)-0833, 2021).", "At Ir, a coarser mesh of k-points changes the quadrupole splitting by 0.03 mm/s.", "So its gradient, in 10²¹ V/m², isn't given as a value: Vzz = −0.65 along c and η = 0.", "At Ir the calculation gives a contact hyperfine field of size 34.0 T.", "By Löwdin's projections in the DFT code, Ir's d orbitals hold 7.96 electrons, and dxy + dx²−y² − (dxz + dyz)/2 − dz² is −0.17, with z along the axis of Vzz. These counts move charge from anions to cations, so they compare only between sites with like neighbours, and to about 0.03 electron. A positive imbalance makes Vzz more positive, but uneven p orbitals, which aren't counted, often outweigh it.", "The isomer shift is against Ir metal, from the density at the nucleus by a straight line that is fitted to the measured shifts of 7 sites. So few sites make the known error itself unsure, and five of them are complex ions, which we calculated in salts of our own choice.", "The remaining notes are on the crystal's structure and ground state.", "Another structure of this formula, one from Alexandria in space group C2/m, lies 45 meV per atom below the crystal.", "The magnetic order is undecided, since the lowest states are too close to rank with confidence."]}, "run_times": {"this_property": ["r²SCAN single point with electric field gradients (6 atoms, 6,075 k-points, spin-polarised): 48 s on 16 vCPUs (Intel Xeon).", "r²SCAN single point with electric field gradients on a coarser k-mesh as a check (6 atoms, 2,304 k-points, spin-polarised): 74 s on 4 vCPUs (Intel Xeon).", "r²SCAN single point (6 atoms, 3,042 k-points, spin-polarised): 30 s on 16 vCPUs (AMD EPYC).", "Together these used 26 vCPU-minutes."]}}